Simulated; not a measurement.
{"formula": "LaTiO2N", "space_group": "P2_1", "property": "Bader charges", "method": {"name": "r²SCAN, with Bader's analysis of the density", "program": "our DFT code", "known_error": "In our tests on over 100 crystals, our DFT code's and VASP's mean charges of an element differed by 0.01 e in the median, and by about 0.3 e at most, in perchlorates, where our DFT code's match a calculation with all the electrons."}, "notes": ["Sites are numbered by element in the order of the structure's list, and are given only where an element's atoms differ by 0.05 e or more.", "A Bader charge is not an oxidation state: in a salt it's usually smaller, and in an alloy it also counts how the atoms share the space.", "Our own script averages the atoms' charges, and gives any maximum of the density on a bond between two like atoms of a non-metal or metalloid to those atoms.", "The remaining notes are on the crystal's structure and ground state.", "The gap in r²SCAN is typically 20 to 30% too narrow, by our tests."], "values": {"mean_charges_e": {"La": 2.08, "Ti": 2.19, "O": -1.34, "N": -1.59}, "charges_of_unlike_sites_e": {"Ti1": 2.23, "Ti2": 2.16}, "mean_basin_volumes_Å3": {"La": 17.7, "Ti": 7.0, "O": 12.1, "N": 12.8}}, "structure": {"cell": {"a": 5.543, "b": 5.558, "c": 7.993, "beta": 90.44}, "sites": [["La", "2a", 0.2485, 0, 0.2416], ["La", "2a", 0.2477, 0.9918, 0.7572], ["Ti", "2a", 0.249, 0.4949, 0.5146], ["Ti", "2a", 0.2651, 0.497, 0.9973], ["O", "2a", 0.0482, 0.1778, 0.9869], ["O", "2a", 0.0518, 0.787, 0.4854], ["O", "2a", 0.2372, 0.4489, 0.2517], ["O", "2a", 0.4521, 0.1874, 0.5142], ["N", "2a", 0.2442, 0.5129, 0.7459], ["N", "2a", 0.4569, 0.7752, 0.0133]], "relaxed_in": "r²SCAN", "starting_structure": "a calculated one from the Alexandria database"}, "ground_state": {"method": "r²SCAN", "program": "our DFT code", "energy_above_hull_meV_per_atom": 0, "magnetic_order": "none"}, "run_times": {"this_property": ["Our DFT code, r²SCAN single point with Bader charges (20 atoms, 150 k-points): 24 s on 16 vCPUs (AMD EPYC)."]}}